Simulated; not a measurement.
{"material": "Ti(0001) on ZnO(10−10) (wurtzite structure)", "family": "metal films on ceramics with which they would react", "design": {"metal": "Ti(0001)", "substrate": "ZnO(10-10)"}, "interface": "Ti(0001) on ZnO(10−10) (wurtzite structure)", "metal_structure": "hcp", "model": "A clean film on a clean face, at 0 K. It is strained to a common cell with at least six of its atoms to a layer, and never to a smaller one or a multiple of that, even where the two lattices match, so it usually meets the face at many different sites. The work of adhesion is the work to part them, or twice the metal's surface energy if that is less. The contact angle follows from it by the Young–Dupré equation.", "method": "r²SCAN+rVV10 with PAW at 450 eV, in the DFT code. The learned potential PET-MAD searched for the face's reconstruction and the film's placing, and DFT relaxed the lowest that it found, with the ceramic's lower half held and the film's outer layers rigid. There is no dipole correction. Each material's crystal and surface energy, and an insulator's band edges, were calculated once beforehand, and aren't among this design's timed runs.", "check_against_measurements": {"summary": "This method failed its check. On 45 pairs that would react, changes in the work of adhesion were 1.3 J/m² from those of liquid drops, mostly read at second hand, where 0.45 was allowed and predicting none gives 0.94. Under half of the large changes had the right sign. The drops' works were divided by 0.78, for temperature. A real drop lies on the products of its reaction, while this film lies on the unreacted crystal. The angle was not scored, and the height and any barrier are unchecked.", "properties": {}}, "warnings": ["A barrier below about 1 eV may be no barrier at all, since r²SCAN's Fermi level stops near its own conduction edge, which lies up to 0.8 eV below HSE06's."], "caution": "Some of these results are doubtful; see the notes after them.", "work_of_adhesion_J_per_m2": 3.22, "work_to_part_J_per_m2": 3.22, "work_to_part_before_sides_relax_J_per_m2": 6.01, "work_to_part_by_PET_MAD_J_per_m2": 2.86, "contact_angle_degrees": 70, "metal_surface_energy_J_per_m2": 2.4, "ceramic_surface_energy_mean_of_both_faces_J_per_m2": 1.3, "first_layer_above_highest_ceramic_atom_angstrom": 1.1, "first_layer_to_nearest_ceramic_atom": {"Ti–Zn": {"least_angstrom": 2.59, "mean_angstrom": 2.77}, "Ti–O": {"least_angstrom": 1.87, "mean_angstrom": 2.51}}, "in_the_top_angstrom_of_a_cell_of_the_bare_face": "2 O and 2 Zn", "area_angstrom2": 100.5, "film_principal_strains": [0.0244, -0.0559], "angle_as_laid_between_film_shortest_in_plane_bond_and_face_shortest_repeat_degrees": 0.0, "k_mesh": [5, 2, 1], "electron_barrier_with_HSE06_edges_eV": -0.17, "ceramic_HSE06_gap_on_its_mesh_eV": 2.56, "barrier_range_over_the_middle_atoms_eV": 1.03, "barrier_definition": "The bulk's HSE06 conduction edge, lined up on the electrostatic potential at the slab's middle atoms, less the slab's r²SCAN+rVV10 Fermi level. The range is the span of those atoms' line-ups. That span is between single sites of a thin, relaxed slab, and isn't the mean's error. In 173 test designs the innermost atoms alone moved the mean by at most about 0.25 eV.", "bulk_HSE06_and_r2SCAN_edges_seconds_on_16_CPUs": 14, "structure_relaxed_by_PET_MAD": {"cell_angstrom": [[0.0, 5.195, 0.0], [-19.351, 0.0, 0.0], [0.0, 0.0, 26.805]], "elements": ["Zn", "Zn", "Zn", "Zn", "Zn", "Zn", "O", "O", "O", "O", "O", "O", "Zn", "Zn", "Zn", "Zn", "Zn", "Zn", "O", "O", "O", "O", "O", "O", "Zn", "Zn", "Zn", "Zn", "Zn", "Zn", "O", "O", "O", "O", "O", "O", "Zn", "Zn", "Zn", "Zn", "Zn", "Zn", "O", "O", "O", "O", "O", "O", "Zn", "Zn", "Zn", "Zn", "Zn", "Zn", "O", "O", "O", "O", "O", "O", "Zn", "Zn", "Zn", "Zn", "Zn", "Zn", "O", "O", "O", "O", "O", "O", "Ti", "Ti", "Ti", "Ti", "Ti", "Ti", "Ti", "Ti", "Ti", "Ti", "Ti", "Ti", "Ti", "Ti", "Ti", "Ti", "Ti", "Ti", "Ti", "Ti", "Ti", "Ti", "Ti", "Ti", "Ti", "Ti", "Ti", "Ti", "Ti", "Ti", "Ti", "Ti", "Ti", "Ti", "Ti", "Ti", "Ti", "Ti", "Ti", "Ti", "Ti", "Ti", "Ti", "Ti", "Ti", "Ti", "Ti", "Ti", "Ti", "Ti", "Ti", "Ti", "Ti", "Ti", "Ti", "Ti"], "positions_angstrom": [[-12.904, 0.166, 5.77], [-9.678, 0.166, 5.77], [-6.453, 0.166, 5.77], [-3.228, 0.166, 5.77], [-0.003, 0.166, 5.77], [-16.129, 0.166, 5.77], [-12.9, 1.986, 5.5], [-9.675, 1.986, 5.5], [-6.45, 1.986, 5.5], [-3.225, 1.986, 5.5], [-19.351, 1.986, 5.5], [-16.125, 1.986, 5.5], [-14.512, 2.583, 6.318], [-11.287, 2.583, 6.318], [-8.062, 2.583, 6.318], [-4.837, 2.583, 6.318], [-1.612, 2.583, 6.318], [-17.738, 2.583, 6.318], [-14.516, 4.55, 6.381], [-11.291, 4.55, 6.381], [-8.066, 4.55, 6.381], [-4.84, 4.55, 6.381], [-1.615, 4.55, 6.381], [-17.741, 4.55, 6.381], [-14.513, 0.002, 8.28], [-11.288, 0.002, 8.28], [-8.063, 0.002, 8.28], [-4.838, 0.002, 8.28], [-1.613, 0.002, 8.28], [-17.738, 0.002, 8.28], [-14.513, 1.973, 8.28], [-11.288, 1.973, 8.28], [-8.063, 1.973, 8.28], [-4.838, 1.973, 8.28], [-1.613, 1.973, 8.28], [-17.738, 1.973, 8.28], [-12.891, 2.619, 9.129], [-9.679, 2.612, 9.138], [-6.459, 2.572, 9.177], [-3.229, 2.525, 9.246], [-0.001, 2.601, 9.202], [-16.118, 2.621, 9.141], [-12.909, 4.588, 9.18], [-9.686, 4.583, 9.204], [-6.445, 4.544, 9.269], [-3.21, 4.53, 9.316], [-0.001, 4.596, 9.256], [-16.131, 4.598, 9.216], [-12.834, 5.314, 10.961], [-9.539, 5.106, 11.131], [-7.124, 5.037, 11.054], [-3.008, 5.055, 11.151], [0.154, 5.314, 11.044], [-15.999, 5.321, 11.005], [-12.854, 2.06, 11.014], [-9.814, 1.952, 10.956], [-6.566, 1.811, 10.985], [-3.167, 1.855, 11.149], [0.122, 2.084, 11.127], [-15.982, 2.076, 11.038], [-14.368, 2.564, 12.113], [-11.27, 2.509, 12.103], [-8.262, 2.109, 12.096], [-4.988, 1.893, 12.055], [-1.471, 2.374, 12.35], [-17.535, 2.594, 12.104], [-14.41, 4.683, 11.97], [-11.293, 4.648, 11.926], [-6.692, 4.252, 13.151], [-3.944, 4.38, 12.989], [-1.308, 4.787, 12.331], [-17.577, 4.693, 12.054], [-11.232, 4.735, 13.787], [-9.734, 7.582, 14.422], [-14.206, 4.704, 13.846], [-12.688, 7.495, 14.438], [-17.034, 4.68, 13.903], [-15.587, 7.417, 14.467], [-19.552, 4.532, 14.034], [-18.412, 7.158, 14.516], [-21.912, 5.361, 13.97], [-20.912, 7.639, 15.03], [-24.74, 5.187, 14.201], [-23.28, 7.985, 14.231], [-27.628, 5.012, 13.973], [-26.137, 7.789, 14.237], [-12.572, 5.804, 16.462], [-11.166, 8.475, 16.597], [-15.3, 5.836, 16.527], [-13.971, 8.464, 16.609], [-18.012, 5.942, 16.674], [-16.723, 8.5, 16.598], [-20.678, 5.738, 16.662], [-19.295, 8.561, 16.781], [-23.39, 6.221, 16.426], [-22.342, 8.829, 16.716], [-26.368, 6.029, 16.424], [-24.927, 8.607, 16.541], [-9.806, 5.839, 16.444], [-27.654, 8.615, 16.506], [-11.139, 4.872, 18.992], [-9.756, 7.47, 18.992], [-13.903, 4.872, 18.992], [-12.521, 7.47, 18.992], [-16.668, 4.872, 18.992], [-15.285, 7.47, 18.992], [-19.432, 4.872, 18.992], [-18.05, 7.47, 18.992], [-22.196, 4.872, 18.992], [-20.814, 7.47, 18.992], [-24.961, 4.872, 18.992], [-23.579, 7.47, 18.992], [-27.725, 4.872, 18.992], [-26.343, 7.47, 18.992], [-12.521, 5.738, 21.305], [-11.139, 8.336, 21.305], [-15.285, 5.738, 21.305], [-13.903, 8.336, 21.305], [-18.05, 5.738, 21.305], [-16.668, 8.336, 21.305], [-20.814, 5.738, 21.305], [-19.432, 8.336, 21.305], [-23.579, 5.738, 21.305], [-22.196, 8.336, 21.305], [-26.343, 5.738, 21.305], [-24.961, 8.336, 21.305], [-9.756, 5.738, 21.305], [-27.725, 8.336, 21.305]]}, "structure_relaxed_by_DFT": {"cell_angstrom": [[0.0, 5.195, 0.0], [-19.351, 0.0, 0.0], [0.0, 0.0, 26.805]], "elements": ["Zn", "Zn", "Zn", "Zn", "Zn", "Zn", "O", "O", "O", "O", "O", "O", "Zn", "Zn", "Zn", "Zn", "Zn", "Zn", "O", "O", "O", "O", "O", "O", "Zn", "Zn", "Zn", "Zn", "Zn", "Zn", "O", "O", "O", "O", "O", "O", "Zn", "Zn", "Zn", "Zn", "Zn", "Zn", "O", "O", "O", "O", "O", "O", "Zn", "Zn", "Zn", "Zn", "Zn", "Zn", "O", "O", "O", "O", "O", "O", "Zn", "Zn", "Zn", "Zn", "Zn", "Zn", "O", "O", "O", "O", "O", "O", "Ti", "Ti", "Ti", "Ti", "Ti", "Ti", "Ti", "Ti", "Ti", "Ti", "Ti", "Ti", "Ti", "Ti", "Ti", "Ti", "Ti", "Ti", "Ti", "Ti", "Ti", "Ti", "Ti", "Ti", "Ti", "Ti", "Ti", "Ti", "Ti", "Ti", "Ti", "Ti", "Ti", "Ti", "Ti", "Ti", "Ti", "Ti", "Ti", "Ti", "Ti", "Ti", "Ti", "Ti", "Ti", "Ti", "Ti", "Ti", "Ti", "Ti", "Ti", "Ti", "Ti", "Ti", "Ti", "Ti"], "positions_angstrom": [[-12.904, 0.166, 5.77], [-9.678, 0.166, 5.77], [-6.453, 0.166, 5.77], [-3.228, 0.166, 5.77], [-0.003, 0.166, 5.77], [-16.129, 0.166, 5.77], [-12.9, 1.986, 5.5], [-9.675, 1.986, 5.5], [-6.45, 1.986, 5.5], [-3.225, 1.986, 5.5], [-19.351, 1.986, 5.5], [-16.125, 1.986, 5.5], [-14.512, 2.583, 6.318], [-11.287, 2.583, 6.318], [-8.062, 2.583, 6.318], [-4.837, 2.583, 6.318], [-1.612, 2.583, 6.318], [-17.738, 2.583, 6.318], [-14.516, 4.55, 6.381], [-11.291, 4.55, 6.381], [-8.066, 4.55, 6.381], [-4.84, 4.55, 6.381], [-1.615, 4.55, 6.381], [-17.741, 4.55, 6.381], [-14.513, 0.002, 8.28], [-11.288, 0.002, 8.28], [-8.063, 0.002, 8.28], [-4.838, 0.002, 8.28], [-1.613, 0.002, 8.28], [-17.738, 0.002, 8.28], [-14.513, 1.973, 8.28], [-11.288, 1.973, 8.28], [-8.063, 1.973, 8.28], [-4.838, 1.973, 8.28], [-1.613, 1.973, 8.28], [-17.738, 1.973, 8.28], [-12.89, 2.614, 9.142], [-9.682, 2.609, 9.142], [-6.459, 2.571, 9.194], [-3.23, 2.508, 9.263], [0.002, 2.6, 9.212], [-16.116, 2.619, 9.157], [-12.911, 4.584, 9.166], [-9.687, 4.575, 9.176], [-6.441, 4.549, 9.276], [-3.21, 4.516, 9.294], [-0.001, 4.595, 9.24], [-16.134, 4.601, 9.216], [-12.825, 5.304, 10.958], [-9.531, 5.095, 11.118], [-7.13, 5.055, 11.074], [-2.963, 5.042, 11.129], [0.185, 5.321, 11.03], [-16.008, 5.318, 11.024], [-12.837, 2.045, 10.995], [-9.827, 1.908, 10.923], [-6.575, 1.816, 10.999], [-3.171, 1.823, 11.131], [0.16, 2.086, 11.107], [-15.95, 2.069, 11.02], [-14.334, 2.531, 12.139], [-11.256, 2.459, 12.126], [-8.298, 2.251, 12.067], [-4.976, 1.817, 12.053], [-1.423, 2.327, 12.332], [-17.478, 2.587, 12.137], [-14.406, 4.68, 11.971], [-11.28, 4.611, 11.91], [-6.643, 4.227, 13.104], [-3.945, 4.318, 13.006], [-1.32, 4.816, 12.271], [-17.593, 4.712, 12.097], [-11.238, 4.769, 13.771], [-9.7, 7.627, 14.42], [-14.142, 4.745, 13.838], [-12.649, 7.489, 14.425], [-17.0, 4.692, 13.952], [-15.539, 7.476, 14.479], [-19.512, 4.556, 13.98], [-18.342, 7.198, 14.527], [-21.92, 5.314, 13.949], [-20.857, 7.645, 14.954], [-24.755, 5.175, 14.237], [-23.265, 7.958, 14.217], [-27.63, 5.0, 13.835], [-26.146, 7.768, 14.228], [-12.56, 5.759, 16.448], [-11.153, 8.486, 16.558], [-15.306, 5.762, 16.465], [-13.951, 8.471, 16.57], [-18.032, 5.954, 16.683], [-16.73, 8.497, 16.629], [-20.72, 5.769, 16.666], [-19.32, 8.594, 16.728], [-23.396, 6.206, 16.434], [-22.328, 8.813, 16.653], [-26.425, 6.053, 16.391], [-24.936, 8.563, 16.564], [-9.809, 5.786, 16.386], [-27.615, 8.676, 16.466], [-11.155, 4.868, 18.957], [-9.773, 7.465, 18.957], [-13.92, 4.868, 18.957], [-12.537, 7.465, 18.957], [-16.684, 4.868, 18.957], [-15.302, 7.465, 18.957], [-19.448, 4.868, 18.957], [-18.066, 7.465, 18.957], [-22.213, 4.868, 18.957], [-20.831, 7.465, 18.957], [-24.977, 4.868, 18.957], [-23.595, 7.465, 18.957], [-27.742, 4.868, 18.957], [-26.36, 7.465, 18.957], [-12.537, 5.734, 21.27], [-11.155, 8.331, 21.27], [-15.302, 5.734, 21.27], [-13.92, 8.331, 21.27], [-18.066, 5.734, 21.27], [-16.684, 8.331, 21.27], [-20.831, 5.734, 21.27], [-19.448, 8.331, 21.27], [-23.595, 5.734, 21.27], [-22.213, 8.331, 21.27], [-26.36, 5.734, 21.27], [-24.977, 8.331, 21.27], [-9.773, 5.734, 21.27], [-27.742, 8.331, 21.27]]}, "notes_on_the_results": {"known_limit": "The size of a negative barrier is unsure. Such a value says only that this method finds no barrier, with r²SCAN+rVV10's Fermi level above even HSE06's bulk conduction edge. Electrons can then enter the ceramic and bend its bands over 1 to 3 nm, so the value depends on the depth at which it's read, which here is the middle of a thin slab. On TiO₂ and titanates, and less so on NaTaO₃ and WO₃, a negative value may come more from the line-up than from bending, as it depends on which atoms place the edge. Which atoms place the edge correctly wasn't established.", "warnings": ["The ceramic's highest atom, from which the height is taken, is one O that stands 1.14 Å higher than the top of the bare face. It needn't have risen alone.", "The ceramic itself would cleave for less than the work of adhesion, at 2.60 J/m².", "By PET-MAD's energies of known phases, these two would react, by 0.79 eV an atom. This is their contact before any new phase has grown."]}, "run_times": ["search of a film's placings with PET-MAD (128 atoms): 191 s on 16 vCPUs (Intel Xeon).", "r²SCAN+rVV10 relaxation of a slab, 6 runs (56 to 128 atoms): 51 to 1,078 s each on 16 vCPUs (AMD EPYC).", "r²SCAN+rVV10 levels of a slab (128 atoms): 205 s on 16 vCPUs (AMD EPYC)."]}